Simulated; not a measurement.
{"formula": "C4H6O6", "space_group": "P2_1", "property": "band gap under pressure", "method": {"name": "r²SCAN+rVV10, from cells of slightly less and more volume with the shape and atoms relaxed, at 0 K", "program": "dft", "known_error": "In our tests of r²SCAN on nine mostly stiff crystals without moments, the gap's dE/d ln V was on average 1.0 eV from the measured one and its dE/dP 7 meV per GPa, though a soft crystal's error per GPa can be many times that."}, "notes": ["Its molecules, chains or layers are only weakly bound to one another, so the modulus, and any slope per GPa, is rough.", "The remaining notes are on the crystal's structure and ground state.", "In a crystal of molecules, the gap in r²SCAN+rVV10 was typically 35 to 45% narrower than by G₀W₀ in our tests."], "caution": "The crystal's structure or ground state is in some doubt; see the notes after the results.", "values": {"gap_slope_with_pressure_meV_per_GPa": -66.4, "gap_slope_with_log_volume_eV": 1.29, "least_direct_gap_slope_with_log_volume_eV": 1.2, "hydrostatic_bulk_modulus_GPa": 19.4}, "structure": {"cell": {"a": 6.09, "b": 5.777, "c": 7.648, "beta": 100.59}, "sites": [["C", "2a", 0.1799, 0, 0.1992], ["C", "2a", 0.1905, 0.7545, 0.4616], ["C", "2a", 0.247, 0.0295, 0.0191], ["C", "2a", 0.2853, 0.7779, 0.2928], ["H", "2a", -0.0016, 0.9802, 0.174], ["H", "2a", 0.0992, 0.2184, 0.4638], ["H", "2a", 0.2308, 0.6279, 0.2078], ["H", "2a", 0.2291, 0.8507, 0.8009], ["H", "2a", 0.396, 0.2079, 0.3499], ["H", "2a", 0.4192, 0.2536, 0.7659], ["O", "2a", 0.0256, 0.2233, 0.5729], ["O", "2a", 0.1775, 0.8511, 0.9172], ["O", "2a", 0.2334, 0.196, 0.3084], ["O", "2a", 0.3045, 0.7737, 0.6105], ["O", "2a", 0.3478, 0.1965, 0.9775], ["O", "2a", 0.4831, 0.2962, 0.6618]], "relaxed_in": "r²SCAN+rVV10", "starting_structure": "a measured one from the Crystallography Open Database"}, "ground_state": {"method": "r²SCAN+rVV10", "program": "dft", "energy_above_hull_meV_per_atom": 133, "band_gap_eV": 4.75, "magnetic_order": "none"}, "notes_on_the_results": {"notes": ["With 2% less and more volume (steps of 0.02 in ln V), and the shape and atoms relaxed, the pressure changes by +0.41 and −0.36 GPa, which is a bulk modulus of 19.4 GPa. Each 1% of volume changes a by 0.15%, b by 0.65% and c by 0.13%, and the angles too.", "The r²SCAN+rVV10 gap changes by −25 meV when squeezed and by +27 meV when stretched, so dE/d ln V is 1.29 eV and dE/dP is −66.4 meV per GPa.", "The least direct gap changes by −23 meV when squeezed and by +25 meV when stretched, so its dE/d ln V is 1.20 eV and its dE/dP is −61.8 meV per GPa.", "The remaining notes are on the crystal's structure and ground state.", "Another structure of this formula, a measured one (COD 2012731) in space group P-1, lies 8 meV per atom below the crystal."]}, "run_times": {"this_property": ["r²SCAN+rVV10 relaxation in a fixed cell, 9 runs (32 atoms, 150 k-points): from 9 s (1 step) to 3.0 min (5 steps) on 16 vCPUs, summing to 8.7 min.", "r²SCAN+rVV10 single point with band energies, 3 runs (32 atoms, 36 k-points): from 6 s (bands at 61 k-points) to 21 s (bands at 62 k-points) on 16 vCPUs, summing to 42 s.", "Together these used 2.5 vCPU-hours."]}}